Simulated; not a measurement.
{"formula": "Pu2TeCl2", "space_group": "R-3m", "property": "band gap", "method": {"name": "HSE06, without phonons or spin–orbit coupling", "program": "dft", "known_error": "We have no test on such magnets, and in our tests on four magnetic dioxides of actinides HSE06 missed the measured gap by 0.3 eV on average."}, "notes": ["HSE06's band edges were sought on its k-mesh, at points where the ground state's bands lie at or near their edges, and where its own levels pointed to a narrower gap. So a place that symmetry doesn't fix is usually taken from those bands, and is only rough.", "HSE06 with spin–orbit coupling isn't set up here for magnets.", "Spin–orbit coupling, which is left out, splits a partly filled f shell, and may change this gap markedly.", "Coordinates of k are in the reciprocal axes of the conventional cell.", "The remaining notes are on the crystal's structure and ground state.", "A partly filled 5f shell has several states in r²SCAN, and a calculation can end in one that is up to 0.1 eV per atom above the lowest, with another gap and another ranking of the magnetic orders. In our tests, r²SCAN's volumes for metals with moments on plutonium ran from 6% too small to 10% too large.", "The ground state's moments on plutonium are the spins alone, without the orbital moments that spin–orbit coupling brings. The real moments on plutonium, and their order, may be quite different, and in many such metals they vanish.", "DFT can miss strong correlation in the 5f bands of plutonium, so the real states at the Fermi level may be quite different.", "Without a U, r²SCAN+rVV10 can turn an insulating oxide or halide with moments into a metal.", "r²SCAN+rVV10 can give a metal moments that are too large, or that the real one lacks, and can choose the wrong order."], "caution": "Some of these results are doubtful; see the notes after them.", "structure": {"cell": {"a": 4.283, "c": 28.2}, "sites": [["Pu", "6c", 0, 0, 0.4019], ["Te", "3a", 0, 0, 0], ["Cl", "6c", 0, 0, 0.2143]], "relaxed_in": "r²SCAN+rVV10", "starting_structure": "a calculated one from the Alexandria database"}, "values": {"band_gap_eV": 0.53, "gap_type": "indirect", "valence_top_at": "near k = (0.1, 0, 1)", "conduction_bottom_at": "zone-boundary point k = (0, 0.5, 1)", "least_direct_gap_eV": 0.71, "least_direct_gap_at": "zone-boundary point k = (0, 0.5, 1)", "band_gap_with_spin_orbit_eV": null}, "ground_state": {"method": "r²SCAN+rVV10", "program": "dft", "energy_above_hull_meV_per_atom": 98, "band_gap_eV": 0.0, "band_gap_with_spin_orbit_eV": 0.0, "magnetic_order": "antiferromagnetic", "kind_of_order_is_decided_in_this_method": false}, "notes_on_the_results": {"notes": ["HSE06's state is the lower of two that were found with the d or f orbitals filled differently, by 145 meV per atom.", "The structure was relaxed as a metal's, since r²SCAN+rVV10 leaves it no gap.", "The remaining notes are on the crystal's structure and ground state.", "The magnetic order is undecided, since the lowest states are too close to rank with confidence.", "Against the structure on which the magnetic orders were first compared, the lowest one's relaxation strains the crystal by up to 2.7%.", "Spin–orbit coupling takes the ground state's density of states at the Fermi level from 0.55 to 1.38 per eV per atom. So large a change may come from a sharp peak, and is then unreliable."]}, "run_times": {"this_property": ["HSE06 single point with band energies, 3 runs (5 atoms, 100 k-points, spin-polarised): from 2.7 min (bands at 2 k-points) to 8.7 min (bands at 9 k-points) on 16 vCPUs (Intel Xeon), summing to 17 min.", "PBEsol+U single point, 2 runs (5 atoms, 25 k-points, spin-polarised): 11 to 16 s each on 4 vCPUs (Intel Xeon).", "PBEsol+U search for the lowest filling of the orbitals (5 atoms, 25 k-points, spin-polarised, light settings): 44 s on 4 vCPUs (Intel Xeon).", "Together these used 4.7 vCPU-hours."]}}